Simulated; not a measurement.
{"formula": "Ru2VGe", "space_group": "Fm-3m", "property": "relaxed structure and ground state", "method": {"name": "rev-vdW-DF2", "program": "VASP 6.6.1", "in_general": "The crystal is relaxed with density functional theory in VASP, a plane-wave PAW code, using rev-vdW-DF2, a nonlocal van der Waals functional, with spin. DFT starts from a learned potential's guess (PET-MAD or PET-OMat) where that lies near the starting structure, and from the starting structure too where the guess goes far. A few collinear magnetic orders are tried wherever a moment survives, and the relaxation keeps the starting symmetry unless such an order lowers it. All this is at 0 K, for perfectly ordered crystals, without zero-point energy, spin–orbit coupling or a Hubbard U. VASP gives the energies, forces and stresses, and our own optimiser moves the atoms and the cell, with the stress corrected for the finite cutoff.", "caveats": ["This functional's exchange is a GGA's, which makes a magnetic insulator's gap far too narrow, or closes it. In our test rev-vdW-DF2 gave NiCl₂ 1.0 eV, where HSE06 gave 4.2."]}, "notes": ["This functional's exchange is a GGA's, which makes a magnetic insulator's gap far too narrow, or closes it. In our test rev-vdW-DF2 gave NiCl₂ 1.0 eV, where HSE06 gave 4.2."], "caution": "Some of these results are doubtful; see the notes after them.", "structure": {"cell": {"a": 5.994}, "sites": [["Ru", "8c", 0.25, 0.25, 0.25], ["V", "4a", 0, 0, 0], ["Ge", "4b", 0.5, 0.5, 0.5]], "relaxed_in": "rev-vdW-DF2", "starting_structure": "a calculated one from the Materials Project", "before_relaxation": {"space_group": "Fm-3m", "cell": {"a": 5.99}, "sites": [["Ru", "8c", 0.25, 0.25, 0.25], ["V", "4a", 0, 0, 0], ["Ge", "4b", 0.5, 0.5, 0.5]]}}, "values": {"volume_Å3_per_atom": 13.46, "density_g_per_cm3": 10.04, "formation_energy_eV_per_atom": -0.331, "band_gap_eV": 0.0, "magnetic_order": "ferromagnetic", "net_spin_moment_μB_per_formula_unit": 0.99, "largest_atomic_spin_moment_μB": 0.95}, "notes_on_the_results": {"notes": ["Relaxed Ru₂VGe: space group Fm-3m, 4 atoms in the primitive cell, 13.46 Å³ per atom, 10.04 g/cm³", "Neighbours: Ru has 4 Ge at 2.60 Å, 4 V at 2.60 Å and 6 Ru at 3.00 Å. V has 8 Ru at 2.60 Å and 6 Ge at 3.00 Å. Ge has 8 Ru at 2.60 Å and 6 V at 3.00 Å.", "Formation energy: −0.331 eV per atom, from hcp Ru (space group P6_3/mmc), bcc V (space group Im-3m) and Ge (space group Fd-3m).", "Magnetism: undecided, since the lowest states are too close to rank with confidence. One has opposed spins and no net moment, and the results here are for another, which is ferromagnetic, with a net moment of 0.99 μB per formula unit (μ₀M = 0.215 T). The moments within atomic spheres, whose radii are about 0.4 of each atom's shortest bond and so grow with it, are Ru −0.05, V 0.95 μB.", "No state is clearly lower than this one, of those found from five collinear starts. On the structure relaxed from parallel spins, rougher runs with fewer k-points give the states these energies in meV per V, by the share of V–V pairs that are opposed: 2/3 at 4.24 Å and none at 5.99 Å, −3.2; parallel, 0; 2/3 at 4.24 Å and 1/3 at 5.99 Å, +14.9; half at 4.24 Å and all at 5.99 Å, +21. With each relaxed and with the full k-points, the best other state lies 1.9 meV per V lower. That is within these runs' error, and here parallel spins are shown. The list leaves out the state without moments, which lies at +80.", "Band gap (rev-vdW-DF2): none, so it is a metal. The density of states at the Fermi level, averaged over about 0.1 eV, is 0.73 per eV per atom. Its spin polarisation is 95%, in favour of the majority spin."]}, "run_times": {"this_calculation": ["The learned potential PET-OMat, first guess at the structure, which DFT may not use (4 atoms): 8 s on 4 vCPUs (Intel Xeon).", "VASP, rev-vdW-DF2 single point, 7 runs: from 23 s (4 atoms, 432 k-points, light settings) to 5.0 min (8 atoms, 1,000 k-points, spin-polarised) on 16 vCPUs, summing to 10 min.", "VASP, rev-vdW-DF2 single point (16 atoms, 128 k-points, spin-polarised, light settings): 3.0 min on 32 vCPUs (AMD EPYC).", "The learned potential PET-OMat, finite-difference Hessian to precondition DFT's relaxation, 3 runs: from 7 s (8 atoms) to 9 s (4 atoms) on 4 vCPUs (AMD EPYC), summing to 24 s.", "VASP, rev-vdW-DF2 relaxation, 3 runs (spin-polarised): from 2.1 min (4 atoms, 7×7×7 k-mesh, 3 steps) to 12 min (8 atoms, 1,000 k-points, 4 steps) on 16 vCPUs, summing to 18 min.", "VASP, rev-vdW-DF2 single point with band energies (4 atoms, 2,000 k-points, bands at 83 k-points, spin-polarised): 2.4 min on 16 vCPUs (AMD EPYC).", "Together these used 9.7 vCPU-hours."]}}